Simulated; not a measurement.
{"formula": "Cu3VSe4", "space_group": "P-43m", "property": "point defect", "of": {"defect": "Mn on Cu's site"}, "method": {"name": "DD-RSH-CAM supercell at one k-point, with the atoms held where r²SCAN left them after a search in PBEsol, and corrected for its size", "program": "VASP 6.6.1, with our DFT code for the band gap and the permittivities, and pydefect 0.10.1 for the correction", "known_error": "Only four levels of V to Ni in semiconductors were checked, which were 0.5 eV from measured ones on average and up to 1.2."}, "notes": ["Only the nearest neighbours are listed, so longer bonds may be left out.", "The remaining notes are on the crystal's structure and ground state.", "r²SCAN puts Cu's and Ag's filled d levels too high, so such a compound's gap is typically 0.6 to 1.1 eV too narrow, and can close."], "caution": "Some of these results are doubtful; see the notes after them.", "values": {"host_band_gap_eV": 2.15, "stable_charges": null, "transition_levels": [{"charges": "+1/0", "above_valence_band_eV": null, "below_conduction_band_eV": null}, {"charges": "0/-1", "above_valence_band_eV": null, "below_conduction_band_eV": null}, {"charges": "-1/-2", "above_valence_band_eV": null, "below_conduction_band_eV": null}]}, "structure": {"cell": {"a": 5.582}, "sites": [["Cu", "3c", 0, 0.5, 0.5], ["V", "1b", 0.5, 0.5, 0.5], ["Se", "4e", 0.2573, 0.2573, 0.2573]], "relaxed_in": "r²SCAN", "starting_structure": "a calculated one from the Materials Project"}, "ground_state": {"method": "r²SCAN", "program": "our DFT code", "energy_above_hull_meV_per_atom": 0, "magnetic_order": "none"}, "notes_on_the_results": {"notes": ["Charges from +4 to −2 were calculated, in a supercell of 48 atoms whose images lie 9.7 Å apart. There, at one mean-value k-point, away from Γ, VASP relaxed 34 defect structures with PBEsol, and then, with r²SCAN, the best at each charge that the defect held. A relaxation stops, often at its first step in the second functional, once it is predicted to gain under 4 meV more in the first or 8 meV in the second, and that gain is counted. One that runs out of steps may have up to 50 meV left. The size correction (after Kumagai and Oba) uses a static permittivity of 8.1.", "VASP then ran DD-RSH-CAM on six of the defect's structures and on the perfect cell, with the atoms held. Those are the states that were stable in r²SCAN or might become so, with any other spin that lay lowest in PBEsol but that neither of the two could hold, and the hybrid hasn't tested any other charge. The valence-band top is the perfect cell's highest level, moved by r²SCAN's step from its k-point to the true top, and the gap of 2.1 eV is DD-RSH-CAM's by our DFT code. DD-RSH-CAM's share of exact exchange falls from 100% at short range to 13% at long range, which is the inverse of the crystal's electronic permittivity, and is half way between at 0.4 Å. Where a band edge is made of d levels whose shell isn't full, DD-RSH-CAM's gap can be far too wide: by 1 to 3 eV in the monoxides from MnO to NiO (Liu et al., 2020, J. Phys.: Condens. Matter 32, 015502). In our tests it is 0.7 eV too wide in TiO₂, whose shell is empty, and in LiCoO₂, whose cobalt has no moment, it is 6.5 eV where HSE06 gives 4.2. In our tests DD-RSH-CAM gives Cu₂O its measured gap, but makes those of CuCl, CuBr and CuI 0.5 to 0.8 eV too wide.", "The study in r²SCAN doesn't give −2 as a stable charge. In the hybrid, our test of the orbitals doesn't show the last carriers there to be the band's own. They may still lie largely on the host's atoms, so that charge is less sure.", "As the Fermi level rises through the gap, the defect's charge seems to go from +1 to 0, then −1, then −2. (+1/0) isn't settled, and came out 0.08 eV above the valence-band top and 2.07 eV below the conduction-band bottom. (0/−1) isn't settled, and came out 0.38 eV above the valence-band top and 1.77 eV below the conduction-band bottom. (−1/−2) isn't settled, and came out 0.46 eV above the valence-band top and 1.69 eV below the conduction-band bottom.", "Counting from the valence-band top, the study from r²SCAN's energies, in HSE06's gap of 1.7 eV, has (+1/0) at 0.54 eV; (0/−1) at 1.04 eV. That puts (+1/0) 1.19 eV and (0/−1) 0.69 eV below HSE06's conduction-band bottom.", "At a charge of +1, with five unpaired electrons and 34% of the atoms' spin on one Mn, it has 4 Se at 2.49 Å and 2 V at 2.92 Å, where Cu had 4 Se at 2.39 Å and 2 V at 2.79 Å. At a charge of 0, with four unpaired electrons and 33% of the atoms' spin on one Mn, it has 4 Se at 2.47 Å and 2 V at 2.85 Å, where Cu had 4 Se at 2.39 Å and 2 V at 2.79 Å. At a charge of −1, with three unpaired electrons and 35% of the atoms' spin on one Mn, it has 4 Se at 2.47 Å and 2 V at 2.83 Å, where Cu had 4 Se at 2.39 Å and 2 V at 2.79 Å. At a charge of −2, with four unpaired electrons and 33% of the atoms' spin on one Mn, it has 4 Se at 2.46 Å and 2 V at 2.83 Å, where Cu had 4 Se at 2.39 Å and 2 V at 2.79 Å.", "In DD-RSH-CAM some of the charge is in a band at a charge of +4 and +2, so those are left out.", "At a charge of 0, DD-RSH-CAM leaves a force of 1.0 eV/Å, net of any in the perfect cell, on an atom, so that state might gain up to some tenths of an eV by relaxing.", "Where Mn has a partly filled d or f shell, its levels are less sure, since its structures and spins come from semilocal functionals, and a hybrid too can misplace such a shell. At a charge of +1, 0, −1 and −2 the host's own atoms have taken moments in the hybrid, which the runs without spin lack. That can make it far too stable, so these levels and energies can't be trusted."]}, "run_times": {"this_property": ["Our DFT code, r²SCAN DFPT permittivity and Born charges with their ground state (8 atoms, 128 k-points, further k-points of its own for the field's response): 27 s on 4 vCPUs (AMD EPYC).", "Our DFT code, RPA@r²SCAN dielectric matrix at one q-point with its ground state (8 atoms, 4 k-points, 726 empty bands, 150 eV screening cutoff): 8 s on 16 vCPUs (AMD EPYC).", "Our DFT code, DD-RSH-CAM single point (8 atoms, 5×5×5 k-mesh): 48 s on 16 vCPUs (AMD EPYC).", "Our DFT code, DD-RSH-CAM's screened stand-in single point with band energies (8 atoms, 5×5×5 k-mesh, bands at 4 k-points): 2.2 min on 16 vCPUs (AMD EPYC).", "Our DFT code, r²SCAN single point (8 atoms, 54 k-points): 7 s on 4 vCPUs (AMD EPYC).", "Our DFT code, HSE06 single point with band energies (8 atoms, 5×5×5 k-mesh, bands at 4 k-points): 63 s on 16 vCPUs (AMD EPYC).", "Our DFT code, r²SCAN single point with band energies (8 atoms, 108 k-points, bands at 4 k-points): 13 s on 4 vCPUs (Intel Xeon).", "Our DFT code, r²SCAN DFPT Γ-point phonons, permittivity and Born charges with their ground state (8 atoms, 128 k-points, further k-points of its own for the field's response): 59 s on 4 vCPUs (AMD EPYC 9R45).", "pydefect, finite-size charge corrections, 41 runs: 1 to 4 s each on 4 vCPUs, summing to 89 s.", "Its runs, timed or not, include those on the perfect crystal, and the semilocal search for the defect's structures."]}}